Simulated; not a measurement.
{"formula": "C8H16Br4S2Te", "space_group": "P2_1/c", "property": "refractive index and optical absorption", "method": {"name": "r²SCAN+rVV10 by independent particles, moved to HSE06's gap, without excitons, local fields, phonons or spin–orbit coupling", "program": "dft", "known_error": "In our tests on three crystals of molecules or rare-gas atoms the refractive index was 6 to 9% too high, partly because their relaxed cells are denser than the measured ones."}, "notes": ["If p, d or f levels of Te form a band edge, spin–orbit coupling mixes them, which can brighten a weak or forbidden transition, though not one that parity forbids.", "The onsets rest on HSE06's gap, which is too narrow in such crystals, and leave out excitons, which lower a real edge and so take back much of that error, or reverse it. In our two tests, that gap lay 0.3 and 0.4 eV above the measured edge of absorption.", "Coordinates of k are in the reciprocal axes of the conventional cell.", "The remaining notes are on the crystal's structure and ground state.", "In a crystal of molecules, the gap in r²SCAN+rVV10 was typically 35 to 45% narrower than by G₀W₀ in our tests.", "With spin–orbit coupling a gap in r²SCAN+rVV10 is usually too narrow, so it needn't be nearer the real one than the gap without."], "caution": "Some of these results are doubtful; see the notes after them.", "structure": {"cell": {"a": 8.595, "b": 7.493, "c": 12.732, "beta": 109.99}, "sites": [["C", "4e", 0.2684, 0.1171, 0.5126], ["C", "4e", 0.2801, 0.1996, 0.7213], ["C", "4e", 0.4322, 0.0805, 0.6058], ["C", "4e", 0.4436, 0.2102, 0.7001], ["H", "4e", 0.2192, 0.0041, 0.4572], ["H", "4e", 0.2479, 0.181, 0.2584], ["H", "4e", 0.2721, 0.0835, 0.7712], ["H", "4e", 0.2754, 0.2342, 0.4634], ["H", "4e", 0.434, 0.5574, 0.134], ["H", "4e", 0.4627, 0.1546, 0.1744], ["H", "4e", 0.4535, 0.6776, 0.7239], ["H", "4e", 0.4648, 0.5994, 0.9247], ["Te", "2a", 0, 0, 0], ["S", "4e", 0.1207, 0.1642, 0.5843], ["Br", "4e", 0.0895, 0.66, 0.7019], ["Br", "4e", 0.2902, 0.6032, 0.4806]], "relaxed_in": "r²SCAN+rVV10", "starting_structure": "a measured one from the Crystallography Open Database"}, "values": {"refractive_index_at_long_wavelengths": 2.16, "electronic_permittivity": 4.68, "refractive_index_at_589_nm": 2.42, "refractive_index_at_589_nm_by_polarisation": {"at 33° from a": 2.32, "at 53° from c": 2.42, "along b": 2.5}, "birefringence_at_long_wavelengths": 0.028, "birefringence_at_589_nm": 0.178, "abbe_number": null, "onset_of_direct_absorption_at_1_per_μm_eV": 2.64, "onset_above_band_gap_eV": 0.03, "onset_of_direct_absorption_at_10_per_μm_eV": 2.68, "direct_absorption_at_589_nm_per_μm": 0, "efficiency_of_an_ideal_solar_cell_0.5_μm_thick_by_direct_absorption_percent": 8.4}, "ground_state": {"method": "r²SCAN+rVV10", "program": "dft", "energy_above_hull_meV_per_atom": 21, "magnetic_order": "none"}, "notes_on_the_results": {"notes": ["Every transition is moved up by 0.44 eV, which makes the least direct gap 2.64 eV, as in HSE06. The band gap in HSE06 is 2.62 eV, and without phonons nothing is absorbed between the two.", "The transition across r²SCAN+rVV10's least direct gap, at the zone-boundary point k = (0.5, 0, 0), is weak: its Kane energy 2|p|²/m is 0.77 eV, as a mean over polarisations. That is summed over the 2 transitions within about 0.03 eV of the lowest. The first transition at that point whose mean Kane energy is 1 eV or more lies 0.58 eV higher. But absorption is strong just above that gap, so the transition across the least direct gap doesn't describe the edge.", "The polarisations' onsets lie close together: their spread, from where one reaches 1 per μm to where all do, is 0.06 eV.", "Up to 10 eV, the mean ε₂, smoothed by 0.1 eV, has peaks of 5.6 at 2.8 eV, 5.5 at 3.4 eV, 7.3 at 4.3 eV and 4.0 at 5.3 eV.", "The mean index rises by 0.4819 from 656 to 486 nm, for an Abbe number of 2.9, which doesn't count, since the crystal absorbs at or near those wavelengths.", "Sunlight (AM1.5G) offers 4.9 mA/cm² above the band gap of 2.62 eV, of which a film 500 nm thick on a mirror, with no reflection at its front, absorbs 3.9. With only the radiative loss of a perfect absorber with that gap, a film's efficiency would be 8.4%.", "Spin–orbit coupling, which is left out, narrows the least direct gap by 0.16 eV, and may move the onsets by as much."]}, "run_times": {"this_property": ["HSE06 single point with band energies (62 atoms, 12 k-points, bands at 7 k-points): 36 s on 32 vCPUs (Intel Xeon).", "r²SCAN+rVV10 single point with independent-particle optics (62 atoms, 24 k-points, 275 bands, k·p interpolation between the k-points): 82 s on 16 vCPUs (AMD EPYC).", "r²SCAN+rVV10 single point with independent-particle optics (62 atoms, 24 k-points, 1 k-point for the optics, 85 empty bands): 35 s on 16 vCPUs (Intel Xeon).", "Together these used 50 vCPU-minutes."]}}